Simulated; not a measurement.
{"formula": "Hf3Si2", "space_group": "P4/mbm", "property": "electric field gradients and quadrupole couplings", "method": {"name": "r²SCAN", "program": "dft", "known_error": "In our tests on 74 crystals, 83 quadrupole couplings of various elements lay typically 10% from the measured ones, and within 25% four times in five, though small ones can be far off."}, "notes": ["The gradients are for atoms at rest. Vzz is the tensor's principal value of largest size. A coupling is the size of eQVzz/h, for the isotope's tabulated quadrupole moment Q (Stone, IAEA, INDC(NDS)-0833, 2021). A site's number counts its element's sites in the structure's order.", "Spin–orbit coupling is left out, which can move the gradients at and beside Hf. In our tests it moved some heavy elements' by next to nothing, and Bi's in Bi₂Se₃ by over half."], "caution": "Some of these results are doubtful; see the notes after them.", "values": {"sites": {"Hf1": {"Vzz_1e21_V_per_m2": -1.47, "asymmetry": 0.0, "Vzz_axis": "along c", "isotope": "177Hf", "quadrupole_coupling_size_MHz": 120, "highest_NQR_line_MHz": 25.7}, "Hf2": {"Vzz_1e21_V_per_m2": -2.96, "asymmetry": 0.01, "Vzz_axis": "at right angles to c", "isotope": "177Hf", "quadrupole_coupling_size_MHz": 241, "highest_NQR_line_MHz": 51.6}, "Si": {"Vzz_1e21_V_per_m2": 1.97, "asymmetry": 0.26}}}, "structure": {"cell": {"a": 7.001, "c": 3.659}, "sites": [["Hf", "2a", 0, 0, 0], ["Hf", "4h", 0.1731, 0.6731, 0.5], ["Si", "4g", 0.3765, 0.8765, 0]], "relaxed_in": "r²SCAN", "starting_structure": "a calculated one from the Materials Project"}, "ground_state": {"method": "r²SCAN", "program": "dft", "energy_above_hull_meV_per_atom": 0, "magnetic_order": "none"}, "notes_on_the_results": {"notes": ["At Si, a coarser mesh of k-points may change the gradient by up to a quarter, or by 0.04 × 10²¹ V/m² where it is small."]}, "run_times": {"this_property": ["r²SCAN single point with electric field gradients, 2 runs (10 atoms): 8 s (1,078 k-points) and 12 s (2,156 k-points) on 16 vCPUs (AMD EPYC)."]}}